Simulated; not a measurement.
{"material": "amorphous SiO₂/largely crystalline HfO₂ with an oxide layer of 75% Ca and 25% Sc", "family": "dipole layers between amorphous silica and largely crystalline hafnia", "design": {"dopant": "Ca", "codopant": "Sc", "share": 25}, "added_cations_1e14_per_cm2": {"Ca": 5.44, "Sc": 1.81}, "method": "Learned potentials made this structure. NEP89 quenched the two films, and PET-MAD relaxed them, and then, with every mass set to 25 u, melted the middle of the stack at 5000 K, held it at 3200 K for 4.5 ps, cooled it to 1400 K in 9 ps and then to 100 K, and relaxed it. r²SCAN at 500 eV (PAW, Γ point, dipole correction) then relaxed it for up to 12 steps, towards 0.12 eV/Å. Atoms tagged 0 stayed where the potentials put them, and those tagged 2 moved as one body. The undoped stacks' and crystalline oxides' values were calculated beforehand in the DFT code, with the same PAW files. A threshold shift is the vacuum step of a blank, which is the same stack with a layer of HfO₂, less this stack's.", "check_against_measurements": "This method missed its check: for six elements, differences between mean shifts were 0.32 V off, where 0.25 was allowed and predicting no change gives 0.44. That supports a large change's direction, and not its size. The other quantities are unchecked. No measured shift was compared for Ca. Measured with Sc alone, in other stacks: −0.05 V for a whole film of its oxide, with fixed charge taken out (Adachi et al., ECS Transactions 11(4), 157, 2007).", "limits": "There is no silicon channel, gate metal or fixed charge, and the layer was put at the interface by hand. The potentials have no explicit long-range electrostatics. PET-MAD's energies favour large dipoles more than r²SCAN's do, so it probably exaggerates differences between layers. The slab's free faces can set its gap. The melt's height is fixed by an assumed volume for each oxide, which the added thickness mostly repeats.", "note": "This is one small glass. Its step scatters from glass to glass by 0.6 to 1.2 V, depending on the layer, so only the mean of many is a prediction. A state's shares are as the DFT code divides it among the atoms, and another division would give other shares.", "zero_of_the_shifts": "The blank only adds HfO₂ to HfO₂, which should shift nothing, yet its vacuum step lies 0.26 ± 0.05 V from that of the stack with no layer, for an unknown cause. So the zero of these shifts is unsure by about that much, and those from the blank were mostly more negative than the measured ones.", "threshold_shift_of_all_cells_V": {"mean": -0.64, "standard_error": 0.078, "cells": 128, "mean_from_the_stack_with_no_layer": -0.376}, "r2SCAN": {"vacuum_step_hafnia_less_silica_eV": -0.27, "slab_gap_eV": 4.014, "highest_filled_state_shares": {"O": 0.95, "Si": 0.0, "Hf": 0.05, "Ca": 0.0, "Sc": 0.0}, "lowest_empty_state_shares": {"O": 0.55, "Si": 0.09, "Hf": 0.03, "Ca": 0.15, "Sc": 0.18}, "threshold_shift_V": -1.223, "largest_force_left_eV_per_angstrom": 0.266, "dopants": {"Ca": {"effective_coordination_number": 4.27, "oxygen_bond_angstrom": 2.304, "share_of_its_oxygens_on_Si": 0.7, "share_of_its_oxygens_on_Hf": 0.5}, "Sc": {"effective_coordination_number": 5.13, "oxygen_bond_angstrom": 2.107, "share_of_its_oxygens_on_Si": 0.36, "share_of_its_oxygens_on_Hf": 0.73}}, "Si_O_Si_bridges": 41, "oxygens_on_one_Si": 14, "O_O_bonds": 0}, "HSE06_on_that_structure": {"vacuum_step_hafnia_less_silica_eV": -0.311, "slab_gap_eV": 5.045}, "structure_from_the_learned_potentials": {"cell_angstrom": [10.5, 10.5, 29.0], "elements": "O Si Si O O Si Si O O Si O O Si O O O O O Si O O O O O O O O O Si O O Si O O O Si Si O O O Si O O O Si O O Si O O Si Si Si O Si O O O O Si O O Si Si Si O Si Si O O O O Hf Hf O Hf Hf O O O Hf Hf O O O O O O O O O O Hf O O O Hf Hf Hf O O O O O O Hf O Hf O O O O O O O O O Hf Hf Hf O O O Hf O O O Hf O O Hf Hf Hf O O Hf O O Hf O O Hf O Hf Ca O Ca O O Sc Ca O O O Sc O Ca Ca O Ca O", "tags": "10001011111010010011000010101010111011110000100001011100011010100010011012111211221212221212222112122111222112121122222121111112121121222211112211111111111111111", "positions_angstrom": [[0.055, 10.281, 10.427], [2.773, 7.508, 6.271], [5.548, 6.995, 7.075], [3.584, 1.217, 8.016], [3.03, 1.834, 10.598], [3.217, 6.475, 8.781], [0.15, 4.812, 10.646], [2.92, 3.752, 12.61], [4.657, 10.206, 9.928], [6.081, 9.865, 10.744], [8.324, 2.439, 9.577], [2.497, 7.604, 7.87], [2.851, 3.4, 11.048], [8.548, 8.969, 6.113], [0.393, 4.509, 6.85], [2.797, 7.175, 19.777], [6.854, 7.806, 7.587], [10.115, 5.268, 9.212], [4.14, 1.179, 9.559], [6.352, 8.309, 10.865], [9.142, 8.653, 8.683], [6.147, 5.694, 6.313], [2.276, 0.732, 5.884], [8.913, 0.657, 7.65], [6.407, 5.95, 15.959], [10.33, 0.14, 5.506], [2.747, 5.006, 14.967], [8.212, 4.478, 7.557], [3.594, 3.949, 14.152], [4.796, 1.503, 5.734], [9.309, 4.26, 11.436], [2.027, 4.667, 6.803], [2.89, 6.781, 10.35], [5.197, 4.422, 13.946], [5.422, 2.152, 9.941], [0.05, 9.358, 9.104], [5.469, 3.755, 9.747], [6.088, 0.125, 12.166], [0.067, 8.506, 15.384], [1.5, 8.539, 12.038], [6.69, 4.342, 7.014], [7.545, 0.778, 5.39], [4.416, 7.71, 6.119], [2.776, 3.269, 6.394], [0.596, 9.764, 16.209], [5.593, 3.934, 8.156], [2.401, 5.958, 5.835], [9.656, 5.201, 7.665], [9.346, 6.672, 7.054], [7.667, 2.522, 12.282], [8.824, 0.057, 6.118], [6.546, 5.023, 14.653], [0.198, 9.589, 11.987], [0.728, 7.972, 9.651], [1.202, 10.078, 6.211], [2.55, 5.073, 8.291], [4.798, 6.534, 8.435], [9.303, 8.773, 12.212], [4.059, 4.275, 10.344], [6.364, 1.635, 6.147], [6.788, 4.348, 10.519], [6.475, 1.238, 7.729], [7.996, 3.289, 10.949], [3.366, 1.736, 6.5], [7.773, 1.135, 8.712], [0.888, 9.844, 7.801], [1.491, 7.378, 10.911], [8.456, 7.984, 7.379], [6.737, 3.186, 5.902], [7.528, 5.822, 13.584], [7.355, 0.058, 9.854], [1.851, 8.677, 5.618], [4.627, 3.092, 19.439], [4.575, 2.127, 23.184], [6.404, 1.978, 19.745], [8.052, 3.236, 19.481], [1.114, 8.318, 19.47], [2.824, 0.979, 23.609], [1.099, 4.411, 18.028], [4.711, 1.721, 17.86], [2.822, 10.044, 22.081], [6.328, 10.043, 22.08], [8.059, 1.822, 17.724], [4.575, 3.38, 21.603], [1.206, 6.875, 17.755], [6.327, 8.67, 23.55], [9.825, 8.669, 23.561], [8.086, 8.632, 21.598], [8.013, 9.801, 18.036], [2.823, 6.231, 23.61], [7.491, 3.69, 15.002], [4.575, 0.655, 21.794], [9.822, 4.789, 22.086], [8.074, 5.908, 21.79], [6.326, 0.978, 23.608], [0.574, 9.439, 17.837], [8.122, 8.339, 19.431], [4.574, 7.378, 23.181], [2.872, 5.702, 18.365], [1.067, 8.632, 21.598], [8.077, 3.382, 21.601], [2.044, 10.424, 15.973], [8.283, 7.057, 17.744], [9.834, 9.751, 19.978], [1.074, 0.659, 21.792], [2.821, 4.791, 22.088], [4.573, 5.905, 21.795], [1.136, 3.01, 19.487], [4.47, 6.951, 17.905], [6.326, 3.42, 23.556], [6.378, 7.26, 19.501], [8.077, 0.658, 21.789], [7.405, 0.818, 14.732], [2.922, 2.005, 19.647], [1.074, 3.38, 21.605], [2.82, 8.671, 23.549], [6.325, 6.23, 23.608], [8.077, 2.125, 23.183], [6.325, 4.792, 22.085], [6.276, 5.789, 18.062], [4.576, 8.63, 21.598], [6.301, 9.749, 19.979], [2.747, 9.72, 19.752], [8.539, 1.97, 15.709], [9.796, 4.556, 19.936], [4.588, 4.485, 17.964], [9.731, 2.05, 19.756], [8.076, 7.378, 23.181], [4.705, 9.724, 17.948], [9.82, 3.417, 23.559], [9.76, 0.555, 18.404], [6.282, 0.485, 18.372], [1.071, 7.378, 23.182], [2.861, 4.494, 19.968], [9.822, 6.226, 23.61], [9.825, 10.04, 22.083], [9.824, 0.974, 23.61], [1.072, 5.906, 21.794], [4.552, 8.37, 19.418], [8.129, 4.55, 17.943], [9.928, 0.478, 16.205], [9.883, 5.71, 18.261], [2.824, 3.42, 23.56], [1.074, 2.125, 23.187], [1.506, 1.543, 14.433], [6.352, 4.55, 19.873], [8.481, 7.432, 15.526], [9.984, 2.759, 14.566], [9.891, 7.192, 19.675], [2.975, 0.591, 18.088], [7.907, 7.113, 11.552], [9.839, 5.668, 15.31], [1.343, 3.758, 10.552], [0.295, 0.324, 12.979], [9.19, 4.449, 13.969], [1.052, 1.513, 18.097], [1.326, 6.626, 15.374], [8.316, 0.363, 12.668], [0.595, 6.115, 11.513], [5.728, 1.829, 13.58], [3.673, 2.397, 14.581]]}, "structure_after_r2SCAN": {"cell_angstrom": [10.5, 10.5, 29.0], "elements": "O Si Si O O Si Si O O Si O O Si O O O O O Si O O O O O O O O O Si O O Si O O O Si Si O O O Si O O O Si O O Si O O Si Si Si O Si O O O O Si O O Si Si Si O Si Si O O O O Hf Hf O Hf Hf O O O Hf Hf O O O O O O O O O O Hf O O O Hf Hf Hf O O O O O O Hf O Hf O O O O O O O O O Hf Hf Hf O O O Hf O O O Hf O O Hf Hf Hf O O Hf O O Hf O O Hf O Hf Ca O Ca O O Sc Ca O O O Sc O Ca Ca O Ca O", "tags": "10001011111010010011000010101010111011110000100001011100011010100010011012111211221212221212222112122111222112121122222121111112121121222211112211111111111111111", "positions_angstrom": [[0.115, 10.295, 10.398], [2.773, 7.508, 6.271], [5.548, 6.995, 7.075], [3.584, 1.217, 8.016], [3.058, 1.795, 10.624], [3.217, 6.475, 8.781], [0.18, 4.764, 10.612], [2.653, 3.78, 12.606], [4.67, 10.174, 9.874], [6.105, 9.772, 10.65], [8.36, 2.443, 9.501], [2.497, 7.604, 7.87], [2.813, 3.356, 11.048], [8.548, 8.969, 6.113], [0.393, 4.509, 6.85], [2.654, 6.258, 19.123], [6.854, 7.806, 7.587], [10.115, 5.268, 9.212], [4.151, 1.151, 9.556], [6.359, 8.207, 10.628], [9.142, 8.653, 8.683], [6.147, 5.694, 6.313], [2.276, 0.732, 5.884], [8.913, 0.657, 7.65], [6.25, 5.582, 15.587], [10.33, 0.14, 5.506], [2.796, 4.608, 15.195], [8.212, 4.478, 7.557], [3.466, 3.668, 14.075], [4.796, 1.503, 5.734], [9.354, 4.167, 11.388], [2.027, 4.667, 6.803], [2.9, 6.764, 10.346], [5.014, 4.122, 13.646], [5.435, 2.122, 9.93], [0.05, 9.358, 9.104], [5.463, 3.724, 9.752], [6.118, -0.063, 12.11], [-0.145, 7.934, 14.784], [1.502, 8.501, 12.001], [6.69, 4.342, 7.014], [7.545, 0.778, 5.39], [4.416, 7.71, 6.119], [2.776, 3.269, 6.394], [0.456, 9.143, 15.632], [5.593, 3.934, 8.156], [2.401, 5.958, 5.835], [9.656, 5.201, 7.665], [9.346, 6.672, 7.054], [7.765, 2.398, 12.197], [8.824, 0.057, 6.118], [6.41, 4.692, 14.284], [0.178, 9.518, 11.92], [0.72, 7.944, 9.625], [1.202, 10.078, 6.211], [2.55, 5.073, 8.291], [4.798, 6.534, 8.435], [9.28, 8.696, 11.998], [4.069, 4.227, 10.412], [6.364, 1.635, 6.147], [6.809, 4.292, 10.499], [6.475, 1.238, 7.729], [8.022, 3.23, 10.887], [3.366, 1.736, 6.5], [7.773, 1.135, 8.712], [0.888, 9.844, 7.801], [1.486, 7.349, 10.883], [8.456, 7.984, 7.379], [6.737, 3.186, 5.902], [7.437, 5.486, 13.277], [7.366, 0.05, 9.828], [1.851, 8.677, 5.618], [4.528, 2.186, 18.852], [4.483, 1.223, 22.607], [6.25, 1.068, 19.208], [7.983, 2.265, 18.969], [0.999, 7.403, 18.869], [2.732, 0.074, 23.031], [0.996, 3.447, 17.364], [4.621, 0.802, 17.281], [2.73, 9.14, 21.504], [6.235, 9.139, 21.502], [7.953, 0.74, 17.439], [4.482, 2.476, 21.025], [1.074, 5.999, 17.166], [6.234, 7.766, 22.972], [9.733, 7.765, 22.983], [7.993, 7.728, 21.02], [7.905, 8.669, 17.351], [2.73, 5.327, 23.032], [7.251, 3.311, 14.636], [4.482, -0.249, 21.216], [9.73, 3.885, 21.508], [7.982, 5.004, 21.212], [6.233, 0.074, 23.03], [0.493, 8.595, 17.224], [8.0, 7.371, 18.927], [4.482, 6.473, 22.604], [2.762, 4.765, 17.61], [0.974, 7.727, 21.02], [7.985, 2.478, 21.023], [1.948, 9.726, 15.458], [8.033, 5.897, 17.428], [9.698, 8.808, 19.407], [0.981, -0.245, 21.215], [2.729, 3.887, 21.51], [4.481, 5.001, 21.217], [1.058, 2.143, 18.928], [4.366, 6.057, 17.383], [6.234, 2.515, 22.978], [6.181, 6.38, 19.074], [7.984, -0.246, 21.212], [7.156, 0.576, 14.718], [2.845, 1.099, 19.096], [0.981, 2.476, 21.028], [2.728, 7.767, 22.972], [6.232, 5.326, 23.031], [7.984, 1.221, 22.606], [6.232, 3.888, 21.507], [6.088, 4.987, 17.597], [4.483, 7.726, 21.02], [6.251, 8.866, 19.404], [2.636, 8.825, 19.212], [8.356, 1.721, 15.663], [9.693, 3.652, 19.323], [4.528, 3.564, 17.346], [9.697, 1.126, 19.274], [7.984, 6.473, 22.603], [4.582, 8.798, 17.403], [9.728, 2.513, 22.982], [9.684, -0.35, 17.905], [6.18, -0.442, 17.803], [0.979, 6.474, 22.604], [2.754, 3.606, 19.314], [9.729, 5.322, 23.032], [9.732, 9.135, 21.506], [9.732, 0.07, 23.033], [0.98, 5.002, 21.216], [4.379, 7.467, 18.885], [8.246, 3.268, 17.173], [9.812, -0.134, 15.754], [9.829, 4.783, 17.572], [2.732, 2.516, 22.983], [0.981, 1.22, 22.61], [1.318, 1.243, 14.62], [6.34, 3.652, 19.258], [8.262, 7.003, 15.465], [9.785, 2.359, 14.45], [9.818, 6.287, 19.042], [2.883, -0.325, 17.564], [7.87, 7.034, 11.465], [9.676, 5.1, 15.2], [1.351, 3.703, 10.425], [0.231, 0.194, 12.964], [8.997, 3.981, 13.704], [0.971, 0.642, 17.569], [1.138, 6.134, 14.891], [8.305, 0.207, 12.761], [0.639, 6.05, 11.496], [5.572, 1.538, 13.53], [3.478, 2.097, 14.356]]}, "run_times": ["melt and quench of 2 cells with the learned potential PET-MAD, 64 runs (161 atoms): 2,062 to 7,058 s each on 4 vCPUs (AMD EPYC, Intel Xeon).", "r²SCAN relaxation, 128 runs (161 atoms): 92 to 856 s each on 16 vCPUs (AMD EPYC, Intel Xeon).", "HSE06 single point, 4 runs (161 atoms): 427 to 442 s each on 16 vCPUs (AMD EPYC)."]}